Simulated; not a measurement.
{"pair": "Ar–Sc", "atomic_numbers": [18, 21], "series": ["Short-range repulsion between Ar and another atom", "Short-range repulsion between Sc and another atom"], "about": "The energy of two neutral atoms as they're pushed together, over that of the separate atoms in the same method. It sets how an ion scatters and slows in plasma etching, sputtering and implantation. Each value is that of the lowest electronic state found with the nuclei at rest. A real collision can be too fast to stay in that state, and can eject electrons, and in a solid the neighbours change the last few eV.", "method": "All-electron calculations in PySCF, spin-unrestricted, with scalar relativity (spin-free X2C), Gaussian nuclei, density fitting and no spin–orbit coupling. The basis is Dyall's uncontracted all-electron triple-zeta one, to which we added even-tempered diffuse functions, and d and f functions in its gaps. It has no counterpoise correction. Of the functionals, r²SCAN is the main one, and only ωB97M-V has a term for dispersion.", "search": "At each distance r²SCAN searched the spins and the numbers of filled σ, π, δ and φ orbitals, in the like double-zeta basis, with real orbitals and the symmetry C2v. It moved one electron at a time, tried the neighbouring distances' configurations and orbitals, and tried opposite spins on the two atoms. The other methods ranked up to twelve of its configurations within 2 eV of its lowest, in that basis. Its own lowest few and each of theirs were then run in the triple-zeta basis, where each method gives its lowest. They all start from r²SCAN's orbitals, so they can miss a state that it puts higher or lacks, as where Hartree–Fock would part the two spins further, or slide into another of the same symmetry. No solution's stability was tested, so one may be a saddle point, and too high. For each free atom, up to eight within 2 eV were run in every method. A d-block atom was also run from every high-spin filling of its s and d orbitals, and of their hybrids. Under about 100 eV, Hartree–Fock then made a like search of its own for the pair, and gives the lower of its two results. MP2 and CCSD(T) weren't run on that search's states.", "correlated_methods": "CCSD(T) is unrestricted MP2 in the triple-zeta basis, plus the difference between CCSD(T) and MP2 in the double-zeta one, without its highest empty orbitals. For the pair it's the lowest over the configurations that are lowest in r²SCAN, ωB97M-V or MP2. A run with an amplitude over 0.6 has broken down, and isn't counted, for the pair or for an atom. CCSD(T) also needs the same Hartree–Fock determinant in both bases. So under 100 eV it isn't given where a jump in the difference between their MP2 correlation energies suggests otherwise, as at about 0.2% of points. MP2 and CCSD(T) correlate the outer 35 of the 39 electrons, and are given only at distances where a gap still lies between those and the rest. In MP2 tests of four heavy pairs that freeze shallow shells, that raised the repulsion by up to 4% at 20 to 110 eV, and by up to 16% at a few eV.", "formulas": "ZBL, Kr–C and Molière aren't calculations of this pair. They're the general screened Coulomb formulas that simulators of sputtering and implantation use, with the last two on Firsov's screening length, as in SDTrimSP's manual (Mutzke et al., report IPP 2019-02).", "numerical_checks": "A sample of 89 pairs was searched again, about twice as widely. Atoms with open d shells are the hardest to search, and there is one such atom in 39 of those pairs, and two in 14. Of the sample's 1845 distances, the second search was over 0.05 eV lower at 5 (at worst by 0.08 eV, for Mg–La at 2.2 Å, or 4% of its energy of 2.11 eV), and the first at 4 (at worst by 0.12 eV, for Br–Zr at 2 Å, or 7.1% of its energy of -1.67 eV). At 24 test geometries of 12 pairs, a much finer grid, exact integrals on the same density, and dropping fewer nearly dependent functions each moved r²SCAN's repulsion by at most 0.004 eV, and at most 0.7%.", "lab_check": "This sort of pair hasn't been checked against measurements, which we have only for pairs of noble gases. Pairs of noble gases missed our check against 26 curves of 14 pairs, which were fitted to the scattering of fast beams between 1954 and 1974, and mostly come from one review (Leonas, Sov. Phys. Usp. 15, 266 (1973)). At the middles of those curves, from 0.4 to 78 eV, r²SCAN's closest approach is off by a mean 5.4% (the mark was 5%, the signed mean is +3.7% and the worst 13%), CCSD(T)'s by 5.4% and the ZBL formula's by 9.7%. In its changes between pairs, of a mean 0.61 Å, r²SCAN is off by 21% (the mark was a third), with the right sign in 219 of the 222 over 0.1 Å.", "free_atoms_in_r²SCAN": {"Ar": {"spin": 0, "highest_filled_level_eV": -10.71}, "Sc": {"spin": 1, "highest_filled_level_eV": -3.69}}, "energies_eV": [{"distance_Å": 0.2, "r²SCAN": 7387.6, "LDA": 7371.1, "PBE0": 7385.2, "ωB97M-V": 7390.4, "Hartree–Fock": 7396.0, "MP2": 7388.0, "CCSD(T)": 7389.5, "ZBL": 7251.3, "Kr–C": 7445.9, "Molière": 7191.8}, {"distance_Å": 0.25, "r²SCAN": 4763.2, "LDA": 4747.3, "PBE0": 4761.1, "ωB97M-V": 4765.4, "Hartree–Fock": 4774.2, "MP2": 4765.1, "CCSD(T)": 4766.4, "ZBL": 4527.2, "Kr–C": 4715.9, "Molière": 4623.9}, {"distance_Å": 0.3, "r²SCAN": 3162.9, "LDA": 3150.2, "PBE0": 3161.5, "ωB97M-V": 3165.0, "Hartree–Fock": 3172.5, "MP2": 3164.4, "CCSD(T)": 3166.0, "ZBL": 2987.7, "Kr–C": 3158.8, "Molière": 3170.7}, {"distance_Å": 0.35, "r²SCAN": 2165.6, "LDA": 2155.4, "PBE0": 2164.6, "ωB97M-V": 2167.5, "Hartree–Fock": 2172.8, "MP2": 2165.9, "CCSD(T)": 2167.3, "ZBL": 2054.2, "Kr–C": 2200.9, "Molière": 2276.1}, {"distance_Å": 0.4, "r²SCAN": 1540.3, "LDA": 1531.9, "PBE0": 1539.8, "ωB97M-V": 1542.2, "Hartree–Fock": 1546.7, "MP2": 1540.2, "CCSD(T)": 1541.6, "ZBL": 1458.3, "Kr–C": 1579.6, "Molière": 1689.3}, {"distance_Å": 0.45, "r²SCAN": 1130.7, "LDA": 1123.0, "PBE0": 1130.6, "ωB97M-V": 1132.8, "Hartree–Fock": 1138.5, "MP2": 1131.1, "CCSD(T)": 1132.4, "ZBL": 1062.4, "Kr–C": 1160.6, "Molière": 1285.2}, {"distance_Å": 0.5, "r²SCAN": 849.2, "LDA": 842.0, "PBE0": 849.0, "ωB97M-V": 851.2, "Hartree–Fock": 856.3, "MP2": 850.0, "CCSD(T)": 851.2, "ZBL": 790.6, "Kr–C": 869.2, "Molière": 996.0}, {"distance_Å": 0.6, "r²SCAN": 515.5, "LDA": 509.8, "PBE0": 515.5, "ωB97M-V": 517.4, "Hartree–Fock": 522.4, "MP2": 516.6, "CCSD(T)": 517.7, "ZBL": 460.7, "Kr–C": 510.8, "Molière": 622.5}, {"distance_Å": 0.7, "r²SCAN": 329.2, "LDA": 324.3, "PBE0": 329.5, "ωB97M-V": 330.9, "Hartree–Fock": 336.1, "MP2": 329.6, "CCSD(T)": 331.2, "ZBL": 282.6, "Kr–C": 315.3, "Molière": 403.3}, {"distance_Å": 0.8, "r²SCAN": 206.0, "LDA": 202.3, "PBE0": 206.3, "ωB97M-V": 207.7, "Hartree–Fock": 212.1, "MP2": 206.7, "CCSD(T)": 207.9, "ZBL": 180.2, "Kr–C": 202.1, "Molière": 267.7}, {"distance_Å": 0.9, "r²SCAN": 129.9, "LDA": 126.8, "PBE0": 130.3, "ωB97M-V": 131.5, "Hartree–Fock": 135.7, "MP2": 130.6, "CCSD(T)": 131.8, "ZBL": 118.3, "Kr–C": 133.5, "Molière": 180.8}, {"distance_Å": 1.0, "r²SCAN": 86.83, "LDA": 83.61, "PBE0": 87.22, "ωB97M-V": 88.25, "Hartree–Fock": 92.44, "MP2": 87.13, "CCSD(T)": 88.72, "ZBL": 79.58, "Kr–C": 90.24, "Molière": 123.7}, {"distance_Å": 1.1, "r²SCAN": 61.54, "LDA": 58.76, "PBE0": 61.8, "ωB97M-V": 62.73, "Hartree–Fock": 66.55, "MP2": 62.31, "CCSD(T)": 63.08, "ZBL": 54.59, "Kr–C": 62.15, "Molière": 85.55}, {"distance_Å": 1.2, "r²SCAN": 43.07, "LDA": 40.59, "PBE0": 43.2, "ωB97M-V": 43.91, "Hartree–Fock": 48.0, "MP2": 43.68, "CCSD(T)": 44.29, "ZBL": 38.1, "Kr–C": 43.43, "Molière": 59.65}, {"distance_Å": 1.3, "r²SCAN": 30.21, "LDA": 28.07, "PBE0": 30.35, "ωB97M-V": 31.0, "Hartree–Fock": 34.51, "MP2": 30.78, "CCSD(T)": 31.36, "ZBL": 26.99, "Kr–C": 30.71, "Molière": 41.89}, {"distance_Å": 1.4, "r²SCAN": 21.21, "LDA": 19.36, "PBE0": 21.36, "ωB97M-V": 21.93, "Hartree–Fock": 24.85, "MP2": 21.81, "CCSD(T)": 22.28, "ZBL": 19.4, "Kr–C": 21.92, "Molière": 29.59}, {"distance_Å": 1.5, "r²SCAN": 14.81, "LDA": 13.21, "PBE0": 14.96, "ωB97M-V": 15.44, "Hartree–Fock": 17.94, "MP2": 15.57, "CCSD(T)": 15.79, "ZBL": 14.11, "Kr–C": 15.77, "Molière": 21.01}, {"distance_Å": 1.6, "r²SCAN": 10.25, "LDA": 8.893, "PBE0": 10.41, "ωB97M-V": 10.8, "Hartree–Fock": 12.9, "MP2": 10.88, "CCSD(T)": 11.08, "ZBL": 10.39, "Kr–C": 11.42, "Molière": 14.98}, {"distance_Å": 1.8, "r²SCAN": 4.822, "LDA": 3.861, "PBE0": 4.967, "ωB97M-V": 5.205, "Hartree–Fock": 6.518, "MP2": 5.354, "CCSD(T)": 5.369, "ZBL": 5.82, "Kr–C": 6.076, "Molière": 7.708}, {"distance_Å": 2.0, "r²SCAN": 2.264, "LDA": 1.57, "PBE0": 2.397, "ωB97M-V": 2.539, "Hartree–Fock": 3.37, "MP2": 2.628, "CCSD(T)": 2.617, "ZBL": 3.384, "Kr–C": 3.284, "Molière": 4.015}, {"distance_Å": 2.2, "r²SCAN": 1.118, "LDA": 0.603, "PBE0": 1.213, "ωB97M-V": 1.296, "Hartree–Fock": 1.871, "MP2": 1.347, "CCSD(T)": 1.348, "ZBL": 2.031, "Kr–C": 1.795, "Molière": 2.112}, {"distance_Å": 2.4, "r²SCAN": 0.611, "LDA": 0.228, "PBE0": 0.678, "ωB97M-V": 0.723, "Hartree–Fock": 1.158, "MP2": 0.755, "CCSD(T)": 0.753, "ZBL": 1.251, "Kr–C": 0.99, "Molière": 1.121}, {"distance_Å": 2.6, "r²SCAN": 0.358, "LDA": 0.09, "PBE0": 0.424, "ωB97M-V": 0.45, "Hartree–Fock": 0.781, "MP2": 0.468, "CCSD(T)": 0.466, "ZBL": 0.787, "Kr–C": 0.55, "Molière": 0.599}, {"distance_Å": 2.8, "r²SCAN": 0.228, "LDA": 0.033, "PBE0": 0.284, "ωB97M-V": 0.298, "Hartree–Fock": 0.559, "MP2": 0.307, "CCSD(T)": 0.309, "ZBL": 0.504, "Kr–C": 0.308, "Molière": 0.322}, {"distance_Å": 3.0, "r²SCAN": 0.151, "LDA": 0.0, "PBE0": 0.193, "ωB97M-V": 0.197, "Hartree–Fock": 0.412, "MP2": 0.203, "CCSD(T)": 0.209, "ZBL": 0.327, "Kr–C": 0.173, "Molière": 0.174}, {"distance_Å": 3.25, "r²SCAN": 0.09, "LDA": -0.027, "PBE0": 0.114, "ωB97M-V": 0.11, "Hartree–Fock": 0.281, "MP2": 0.113, "CCSD(T)": 0.122, "ZBL": 0.193, "Kr–C": 0.085, "Molière": 0.081}, {"distance_Å": 3.5, "r²SCAN": 0.051, "LDA": -0.042, "PBE0": 0.062, "ωB97M-V": 0.052, "Hartree–Fock": 0.188, "MP2": 0.055, "CCSD(T)": 0.065, "ZBL": 0.116, "Kr–C": 0.042, "Molière": 0.038}], "closest_approach": {"about": "The turning point of a head-on collision with that energy in the centre-of-mass frame, by interpolating each method's energies.", "values": [{"energy_eV": 1, "distance_Å": {"r²SCAN": 2.235, "LDA": 2.095, "PBE0": 2.263, "ωB97M-V": 2.285, "Hartree–Fock": 2.47, "MP2": 2.299, "CCSD(T)": 2.299, "ZBL": 2.496, "Kr–C": 2.397, "Molière": 2.436}, "formulas'_errors_in_%_of_r²SCAN's_distance": {"ZBL": 11.7, "Kr–C": 7.2, "Molière": 9.0}, "of_the_methods_but_Hartree–Fock": {"spread_in_%_of_r²SCAN's_distance": 9.1, "against_ZBL": "all stop the atoms closer together"}}, {"energy_eV": 3, "distance_Å": {"r²SCAN": 1.924, "LDA": 1.858, "PBE0": 1.937, "ωB97M-V": 1.952, "Hartree–Fock": 2.038, "MP2": 1.962, "CCSD(T)": 1.961, "ZBL": 2.046, "Kr–C": 2.03, "Molière": 2.09}, "formulas'_errors_in_%_of_r²SCAN's_distance": {"ZBL": 6.3, "Kr–C": 5.5, "Molière": 8.6}, "of_the_methods_but_Hartree–Fock": {"spread_in_%_of_r²SCAN's_distance": 5.4, "against_ZBL": "all stop the atoms closer together"}}, {"energy_eV": 10, "distance_Å": {"r²SCAN": 1.607, "LDA": 1.571, "PBE0": 1.611, "ωB97M-V": 1.621, "Hartree–Fock": 1.675, "MP2": 1.624, "CCSD(T)": 1.628, "ZBL": 1.613, "Kr–C": 1.642, "Molière": 1.721}, "formulas'_errors_in_%_of_r²SCAN's_distance": {"ZBL": 0.4, "Kr–C": 2.2, "Molière": 7.1}, "of_the_methods_but_Hartree–Fock": {"spread_in_%_of_r²SCAN's_distance": 3.6, "against_ZBL": "they disagree on the sign"}}, {"energy_eV": 30, "distance_Å": {"r²SCAN": 1.302, "LDA": 1.282, "PBE0": 1.303, "ωB97M-V": 1.309, "Hartree–Fock": 1.343, "MP2": 1.307, "CCSD(T)": 1.313, "ZBL": 1.269, "Kr–C": 1.307, "Molière": 1.396}, "formulas'_errors_in_%_of_r²SCAN's_distance": {"ZBL": -2.5, "Kr–C": 0.4, "Molière": 7.2}, "of_the_methods_but_Hartree–Fock": {"spread_in_%_of_r²SCAN's_distance": 2.4, "against_ZBL": "all stop the atoms farther apart"}}, {"energy_eV": 100, "distance_Å": {"r²SCAN": 0.963, "LDA": 0.955, "PBE0": 0.964, "ωB97M-V": 0.967, "Hartree–Fock": 0.978, "MP2": 0.964, "CCSD(T)": 0.968, "ZBL": 0.942, "Kr–C": 0.973, "Molière": 1.057}, "formulas'_errors_in_%_of_r²SCAN's_distance": {"ZBL": -2.2, "Kr–C": 1.0, "Molière": 9.8}, "of_the_methods_but_Hartree–Fock": {"spread_in_%_of_r²SCAN's_distance": 1.3, "against_ZBL": "all stop the atoms farther apart"}}, {"energy_eV": 300, "distance_Å": {"r²SCAN": 0.72, "LDA": 0.717, "PBE0": 0.72, "ωB97M-V": 0.721, "Hartree–Fock": 0.725, "MP2": 0.72, "CCSD(T)": 0.721, "ZBL": 0.687, "Kr–C": 0.711, "Molière": 0.772}, "formulas'_errors_in_%_of_r²SCAN's_distance": {"ZBL": -4.6, "Kr–C": -1.3, "Molière": 7.2}, "of_the_methods_but_Hartree–Fock": {"spread_in_%_of_r²SCAN's_distance": 0.7, "against_ZBL": "all stop the atoms farther apart"}}, {"energy_eV": 1000, "distance_Å": {"r²SCAN": 0.4709, "LDA": 0.4697, "PBE0": 0.4709, "ωB97M-V": 0.4713, "Hartree–Fock": 0.4722, "MP2": 0.471, "CCSD(T)": 0.4713, "ZBL": 0.46, "Kr–C": 0.4754, "Molière": 0.4992}, "formulas'_errors_in_%_of_r²SCAN's_distance": {"ZBL": -2.3, "Kr–C": 0.9, "Molière": 6.0}, "of_the_methods_but_Hartree–Fock": {"spread_in_%_of_r²SCAN's_distance": 0.3, "against_ZBL": "all stop the atoms farther apart"}}, {"energy_eV": 3000, "distance_Å": {"r²SCAN": 0.3068, "LDA": 0.3062, "PBE0": 0.3067, "ωB97M-V": 0.3069, "Hartree–Fock": 0.3072, "MP2": 0.3068, "CCSD(T)": 0.3069, "ZBL": 0.2995, "Kr–C": 0.3069, "Molière": 0.3079}, "formulas'_errors_in_%_of_r²SCAN's_distance": {"ZBL": -2.4, "Kr–C": 0.0, "Molière": 0.4}, "of_the_methods_but_Hartree–Fock": {"spread_in_%_of_r²SCAN's_distance": 0.2, "against_ZBL": "all stop the atoms farther apart"}}]}, "momentum_transfer_cross_section": {"about": "The classical scattering integral of 1 − cos θ over the impact area, at that energy in the centre-of-mass frame, by our own quadrature. A calculated curve counts only where it's positive, so the pair's attraction is left out. The nuclear stopping is the energy that the moving atom loses to one at rest, integrated over the impact area, and so is that area times half its loss in a head-on collision. It's for the elements' mean masses, and leaves out electronic stopping.", "values": [{"energy_eV": 100, "area_Å²": {"r²SCAN": 3.58, "LDA": 3.5, "PBE0": 3.58, "ωB97M-V": 3.61, "Hartree–Fock": 3.73, "MP2": 3.59, "CCSD(T)": 3.62, "ZBL": 3.36, "Kr–C": 3.6, "Molière": 4.2}, "formulas'_errors_in_%_of_r²SCAN's_area": {"ZBL": -5.9, "Kr–C": 0.6, "Molière": 17.6}, "nuclear_stopping": {"Ar on Sc": {"energy_in_the_laboratory_eV": 189, "eV_Å²": {"r²SCAN": 336.0, "ZBL": 317.0}}, "Sc on Ar": {"energy_in_the_laboratory_eV": 213, "eV_Å²": {"r²SCAN": 379.0, "ZBL": 356.0}}}}, {"energy_eV": 300, "area_Å²": {"r²SCAN": 2.0, "LDA": 1.98, "PBE0": 2.0, "ωB97M-V": 2.01, "Hartree–Fock": 2.04, "MP2": 2.0, "CCSD(T)": 2.01, "ZBL": 1.86, "Kr–C": 1.99, "Molière": 2.36}, "formulas'_errors_in_%_of_r²SCAN's_area": {"ZBL": -7.1, "Kr–C": -0.6, "Molière": 18.0}, "nuclear_stopping": {"Ar on Sc": {"energy_in_the_laboratory_eV": 567, "eV_Å²": {"r²SCAN": 565.0, "ZBL": 525.0}}, "Sc on Ar": {"energy_in_the_laboratory_eV": 638, "eV_Å²": {"r²SCAN": 636.0, "ZBL": 591.0}}}}, {"energy_eV": 1000, "area_Å²": {"r²SCAN": 0.938, "LDA": 0.932, "PBE0": 0.938, "ωB97M-V": 0.94, "Hartree–Fock": 0.945, "MP2": 0.939, "CCSD(T)": 0.94, "ZBL": 0.876, "Kr–C": 0.937, "Molière": 1.07}, "formulas'_errors_in_%_of_r²SCAN's_area": {"ZBL": -6.6, "Kr–C": -0.1, "Molière": 14.4}, "nuclear_stopping": {"Ar on Sc": {"energy_in_the_laboratory_eV": 1889, "eV_Å²": {"r²SCAN": 883.0, "ZBL": 824.0}}, "Sc on Ar": {"energy_in_the_laboratory_eV": 2125, "eV_Å²": {"r²SCAN": 993.0, "ZBL": 927.0}}}}, {"energy_eV": 3000, "area_Å²": {"r²SCAN": 0.413, "LDA": 0.411, "PBE0": 0.413, "ωB97M-V": 0.413, "Hartree–Fock": 0.414, "MP2": 0.413, "CCSD(T)": 0.413, "ZBL": 0.394, "Kr–C": 0.418, "Molière": 0.442}, "formulas'_errors_in_%_of_r²SCAN's_area": {"ZBL": -4.5, "Kr–C": 1.3, "Molière": 7.0}, "nuclear_stopping": {"Ar on Sc": {"energy_in_the_laboratory_eV": 5666, "eV_Å²": {"r²SCAN": 1170.0, "ZBL": 1110.0}}, "Sc on Ar": {"energy_in_the_laboratory_eV": 6376, "eV_Å²": {"r²SCAN": 1310.0, "ZBL": 1250.0}}}}]}, "electronic_states": {"about": "In r²SCAN. The screening is the energy as a share of the bare nuclei's repulsion. The spin is the excess of electrons with one spin over those with the other, or 2S. Where S² is well over S(S + 1), the determinant mixes several spin states, and its spin needn't be the true ground state's. Other methods' spins are given where their lowest configuration's differs. A dipole is positive if the second atom's end is. The next configuration's energy is over the lowest's, and is given only where one that was run lies within 1 eV. It has to differ in its numbers of σ, π, δ or φ electrons, or of doubly filled orbitals.", "values": [{"distance_Å": 0.2, "screening": 0.271, "electrons": "17 σ, 18 π, 4 δ", "spin": 3, "S²": 3.75, "highest_filled_level_eV": -5.71, "dipole_D": -0.72, "starts_tried": 11}, {"distance_Å": 0.25, "screening": 0.219, "electrons": "19 σ, 16 π, 4 δ", "spin": 1, "S²": 0.75, "highest_filled_level_eV": -4.39, "dipole_D": -1.46, "spin_in_other_methods": {"Hartree–Fock": 3}, "next_configuration_eV": 0.02, "starts_tried": 12}, {"distance_Å": 0.3, "screening": 0.174, "electrons": "19 σ, 16 π, 4 δ", "spin": 1, "S²": 0.75, "highest_filled_level_eV": -3.49, "dipole_D": -0.2, "starts_tried": 11}, {"distance_Å": 0.35, "screening": 0.139, "electrons": "19 σ, 16 π, 4 δ", "spin": 1, "S²": 0.75, "highest_filled_level_eV": -3.26, "dipole_D": -0.64, "starts_tried": 8}, {"distance_Å": 0.4, "screening": 0.113, "electrons": "19 σ, 16 π, 4 δ", "spin": 1, "S²": 0.75, "highest_filled_level_eV": -3.2, "dipole_D": -0.76, "next_configuration_eV": 0.63, "starts_tried": 7}, {"distance_Å": 0.45, "screening": 0.0935, "electrons": "18 σ, 17 π, 4 δ", "spin": 1, "S²": 1.11, "highest_filled_level_eV": -3.54, "dipole_D": 3.18, "spin_in_other_methods": {"LDA": 3, "Hartree–Fock": 3}, "next_configuration_eV": 0.07, "starts_tried": 16}, {"distance_Å": 0.5, "screening": 0.078, "electrons": "18 σ, 17 π, 4 δ", "spin": 3, "S²": 3.76, "highest_filled_level_eV": -3.54, "dipole_D": 3.17, "starts_tried": 15}, {"distance_Å": 0.6, "screening": 0.0568, "electrons": "18 σ, 17 π, 4 δ", "spin": 3, "S²": 3.76, "highest_filled_level_eV": -4.45, "dipole_D": 0.41, "starts_tried": 12}, {"distance_Å": 0.7, "screening": 0.0423, "electrons": "18 σ, 18 π, 3 δ", "spin": 3, "S²": 3.75, "highest_filled_level_eV": -5.64, "dipole_D": 0.54, "spin_in_other_methods": {"LDA": 1, "MP2": 1, "CCSD(T)": 1}, "next_configuration_eV": 0.16, "starts_tried": 22}, {"distance_Å": 0.8, "screening": 0.0303, "electrons": "19 σ, 18 π, 2 δ", "spin": 5, "S²": 8.75, "highest_filled_level_eV": -5.04, "dipole_D": 0.97, "next_configuration_eV": 0.92, "starts_tried": 19}, {"distance_Å": 0.9, "screening": 0.0215, "electrons": "19 σ, 18 π, 2 δ", "spin": 5, "S²": 8.75, "highest_filled_level_eV": -4.36, "dipole_D": 1.04, "next_configuration_eV": 0.8, "starts_tried": 21}, {"distance_Å": 1.0, "screening": 0.016, "electrons": "19 σ, 18 π, 2 δ", "spin": 5, "S²": 8.75, "highest_filled_level_eV": -3.9, "dipole_D": 0.88, "spin_in_other_methods": {"LDA": 3, "ωB97M-V": 3, "MP2": 3, "CCSD(T)": 3}, "next_configuration_eV": 0.17, "starts_tried": 26}, {"distance_Å": 1.1, "screening": 0.0124, "electrons": "21 σ, 17 π, 1 δ", "spin": 3, "S²": 3.89, "highest_filled_level_eV": -3.4, "dipole_D": -0.01, "spin_in_other_methods": {"Hartree–Fock": 5}, "next_configuration_eV": 0.18, "starts_tried": 26}, {"distance_Å": 1.2, "screening": 0.00949, "electrons": "22 σ, 16 π, 1 δ", "spin": 1, "S²": 0.75, "highest_filled_level_eV": -2.69, "dipole_D": 0.36, "next_configuration_eV": 0.36, "starts_tried": 22}, {"distance_Å": 1.3, "screening": 0.00722, "electrons": "22 σ, 16 π, 1 δ", "spin": 1, "S²": 0.75, "highest_filled_level_eV": -2.32, "dipole_D": 0.57, "next_configuration_eV": 0.22, "starts_tried": 17}, {"distance_Å": 1.4, "screening": 0.00546, "electrons": "22 σ, 16 π, 1 δ", "spin": 1, "S²": 0.76, "highest_filled_level_eV": -2.24, "dipole_D": 0.39, "next_configuration_eV": 0.16, "starts_tried": 21}, {"distance_Å": 1.5, "screening": 0.00408, "electrons": "22 σ, 16 π, 1 δ", "spin": 1, "S²": 0.76, "highest_filled_level_eV": -2.31, "dipole_D": -0.02, "next_configuration_eV": 0.16, "starts_tried": 18}, {"distance_Å": 1.6, "screening": 0.00301, "electrons": "22 σ, 16 π, 1 δ", "spin": 1, "S²": 0.77, "highest_filled_level_eV": -2.45, "dipole_D": -0.57, "next_configuration_eV": 0.16, "starts_tried": 18}, {"distance_Å": 1.8, "screening": 0.00159, "electrons": "22 σ, 16 π, 1 δ", "spin": 1, "S²": 0.82, "highest_filled_level_eV": -2.76, "dipole_D": -1.75, "next_configuration_eV": 0.14, "starts_tried": 18}, {"distance_Å": 2.0, "screening": 0.000832, "electrons": "22 σ, 16 π, 1 δ", "spin": 1, "S²": 0.9, "highest_filled_level_eV": -3.02, "dipole_D": -2.78, "next_configuration_eV": 0.17, "starts_tried": 21}, {"distance_Å": 2.2, "screening": 0.000452, "electrons": "22 σ, 16 π, 1 δ", "spin": 1, "S²": 0.97, "highest_filled_level_eV": -3.21, "dipole_D": -3.41, "next_configuration_eV": 0.04, "starts_tried": 21}, {"distance_Å": 2.4, "screening": 0.000269, "electrons": "22 σ, 17 π", "spin": 1, "S²": 1.24, "highest_filled_level_eV": -3.12, "dipole_D": -2.72, "next_configuration_eV": 0.01, "starts_tried": 19}, {"distance_Å": 2.6, "screening": 0.000171, "electrons": "22 σ, 17 π", "spin": 1, "S²": 1.25, "highest_filled_level_eV": -3.26, "dipole_D": -2.48, "next_configuration_eV": 0.05, "starts_tried": 19}, {"distance_Å": 2.8, "screening": 0.000117, "electrons": "22 σ, 17 π", "spin": 1, "S²": 1.26, "highest_filled_level_eV": -3.36, "dipole_D": -2.14, "next_configuration_eV": 0.08, "starts_tried": 18}, {"distance_Å": 3.0, "screening": 8.33e-05, "electrons": "22 σ, 17 π", "spin": 1, "S²": 1.25, "highest_filled_level_eV": -3.45, "dipole_D": -1.76, "next_configuration_eV": 0.08, "starts_tried": 18}, {"distance_Å": 3.25, "screening": 5.38e-05, "electrons": "22 σ, 17 π", "spin": 1, "S²": 1.24, "highest_filled_level_eV": -3.53, "dipole_D": -1.29, "next_configuration_eV": 0.07, "starts_tried": 19}, {"distance_Å": 3.5, "screening": 3.26e-05, "electrons": "22 σ, 17 π", "spin": 1, "S²": 1.23, "highest_filled_level_eV": -3.58, "dipole_D": -0.91, "next_configuration_eV": 0.05, "starts_tried": 20}]}, "convergence_with_the_basis": [{"distance_Å": 0.3, "r²SCAN_eV": {"double_zeta": 3191.6, "triple_zeta": 3162.9, "quadruple_zeta": 3161.5}, "triple_over_quadruple_in_%": 0.0}, {"distance_Å": 0.7, "r²SCAN_eV": {"double_zeta": 337.5, "triple_zeta": 329.2, "quadruple_zeta": 328.8}, "triple_over_quadruple_in_%": 0.1}, {"distance_Å": 1.3, "r²SCAN_eV": {"double_zeta": 31.34, "triple_zeta": 30.21, "quadruple_zeta": 30.13}, "triple_over_quadruple_in_%": 0.3}, {"distance_Å": 2.0, "r²SCAN_eV": {"double_zeta": 2.347, "triple_zeta": 2.264, "quadruple_zeta": 2.253}, "triple_over_quadruple_in_%": 0.5}], "against_VASP": {"about": "How close VASP's PAW files can come. These are other runs than those above: r²SCAN without spin and with Fermi smearing of 0.3 eV, for the pair and its atoms, so that both codes treat spin and occupations alike. The values are free energies. VASP had its PBE-made files, a cubic box of 11 Å and the stated cutoff. Its error is against PySCF with all electrons, and includes those of its frozen cores, its overlapping spheres, its cutoff and its box, and that of PySCF's basis. The box's reached 3.5% in tests with Cs, at 3 eV. VASP's error is given as a percentage only where the all-electron repulsion is over 3 eV. A null is a run that didn't converge or finish, as VASP's may not where its spheres overlap far.", "values": [{"distance_Å": 0.8, "all_electrons_eV": 206.9, "VASP_eV": {"Ar and Sc at 400 eV": 96.3, "Ar and Sc_sv at 400 eV": 166.6, "Ar_GW and Sc_sv_GW at 900 eV": 201.3}, "error_in_%": {"Ar and Sc at 400 eV": -53.5, "Ar and Sc_sv at 400 eV": -19.5, "Ar_GW and Sc_sv_GW at 900 eV": -2.7}}, {"distance_Å": 0.9, "all_electrons_eV": 130.9, "VASP_eV": {"Ar and Sc at 400 eV": 83.39, "Ar and Sc_sv at 400 eV": 118.1, "Ar_GW and Sc_sv_GW at 900 eV": 131.2}, "error_in_%": {"Ar and Sc at 400 eV": -36.3, "Ar and Sc_sv at 400 eV": -9.7, "Ar_GW and Sc_sv_GW at 900 eV": 0.2}}, {"distance_Å": 1.0, "all_electrons_eV": 87.04, "VASP_eV": {"Ar and Sc at 400 eV": 72.62, "Ar and Sc_sv at 400 eV": 87.04, "Ar_GW and Sc_sv_GW at 900 eV": 87.93}, "error_in_%": {"Ar and Sc at 400 eV": -16.6, "Ar and Sc_sv at 400 eV": 0.0, "Ar_GW and Sc_sv_GW at 900 eV": 1.0}}, {"distance_Å": 1.1, "all_electrons_eV": 61.53, "VASP_eV": {"Ar and Sc at 400 eV": 62.84, "Ar and Sc_sv at 400 eV": 65.38, "Ar_GW and Sc_sv_GW at 900 eV": 61.78}, "error_in_%": {"Ar and Sc at 400 eV": 2.1, "Ar and Sc_sv at 400 eV": 6.3, "Ar_GW and Sc_sv_GW at 900 eV": 0.4}}, {"distance_Å": 1.2, "all_electrons_eV": 42.84, "VASP_eV": {"Ar and Sc at 400 eV": 50.77, "Ar and Sc_sv at 400 eV": 46.81, "Ar_GW and Sc_sv_GW at 900 eV": 43.12}, "error_in_%": {"Ar and Sc at 400 eV": 18.5, "Ar and Sc_sv at 400 eV": 9.3, "Ar_GW and Sc_sv_GW at 900 eV": 0.7}}, {"distance_Å": 1.3, "all_electrons_eV": 29.92, "VASP_eV": {"Ar and Sc at 400 eV": 37.68, "Ar and Sc_sv at 400 eV": 32.49, "Ar_GW and Sc_sv_GW at 900 eV": 30.13}, "error_in_%": {"Ar and Sc at 400 eV": 25.9, "Ar and Sc_sv at 400 eV": 8.6, "Ar_GW and Sc_sv_GW at 900 eV": 0.7}}, {"distance_Å": 1.4, "all_electrons_eV": 20.92, "VASP_eV": {"Ar and Sc at 400 eV": 26.27, "Ar and Sc_sv at 400 eV": 22.28, "Ar_GW and Sc_sv_GW at 900 eV": 21.02}, "error_in_%": {"Ar and Sc at 400 eV": 25.6, "Ar and Sc_sv at 400 eV": 6.5, "Ar_GW and Sc_sv_GW at 900 eV": 0.5}}, {"distance_Å": 1.5, "all_electrons_eV": 14.54, "VASP_eV": {"Ar and Sc at 400 eV": 17.66, "Ar and Sc_sv at 400 eV": 15.23, "Ar_GW and Sc_sv_GW at 900 eV": 14.57}, "error_in_%": {"Ar and Sc at 400 eV": 21.5, "Ar and Sc_sv at 400 eV": 4.8, "Ar_GW and Sc_sv_GW at 900 eV": 0.2}}, {"distance_Å": 1.6, "all_electrons_eV": 10.02, "VASP_eV": {"Ar and Sc at 400 eV": 11.69, "Ar and Sc_sv at 400 eV": 10.4, "Ar_GW and Sc_sv_GW at 900 eV": 10.02}, "error_in_%": {"Ar and Sc at 400 eV": 16.7, "Ar and Sc_sv at 400 eV": 3.7, "Ar_GW and Sc_sv_GW at 900 eV": 0.0}}, {"distance_Å": 1.8, "all_electrons_eV": 4.656, "VASP_eV": {"Ar and Sc at 400 eV": 5.047, "Ar and Sc_sv at 400 eV": 4.804, "Ar_GW and Sc_sv_GW at 900 eV": 4.636}, "error_in_%": {"Ar and Sc at 400 eV": 8.4, "Ar and Sc_sv at 400 eV": 3.2, "Ar_GW and Sc_sv_GW at 900 eV": -0.4}}, {"distance_Å": 2.0, "all_electrons_eV": 2.142, "VASP_eV": {"Ar and Sc at 400 eV": 2.161, "Ar and Sc_sv at 400 eV": 2.211, "Ar_GW and Sc_sv_GW at 900 eV": 2.126}}]}, "run_times": ["a free atom's levels in PySCF, in r²SCAN and then Hartree–Fock, to choose its frozen core, 2 runs (1 atoms): 3 to 15 s each on 16 vCPUs (AMD EPYC).", "all-electron runs of a free atom in PySCF: a search of its configurations in r²SCAN, and then LDA, PBE0, ωB97M-V, Hartree–Fock, MP2 and CCSD(T), 2 runs (1 atoms): 12 to 108 s each on 16 vCPUs (AMD EPYC).", "all-electron runs of the pair at each distance in PySCF: a search of its configurations in r²SCAN, and then LDA, PBE0, ωB97M-V, Hartree–Fock, MP2 and CCSD(T) (2 atoms): 6,950 s on 16 vCPUs (Intel Xeon).", "a search of the pair's configurations, in all-electron Hartree–Fock in PySCF (2 atoms): 689 s on 16 vCPUs (AMD EPYC).", "all-electron runs of a free atom in PySCF, from each high-spin filling of its s and d orbitals: r²SCAN, LDA, PBE0, ωB97M-V, Hartree–Fock, MP2 and CCSD(T) (1 atoms): 92 s on 16 vCPUs (Intel Xeon).", "all-electron r²SCAN single points without spin in PySCF, of the pair and its atoms (2 atoms): 64 s on 16 vCPUs (AMD EPYC)."]}